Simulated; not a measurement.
{"formula": "Li2MnV(P2O7)2", "space_group": "P1", "property": "refractive index and optical absorption", "method": {"name": "r²SCAN+U by independent particles, moved to HSE06's gap, without excitons, local fields, phonons or spin–orbit coupling", "program": "dft", "known_error": "We have no test on magnets, and in our tests on 54 other crystals with direct gaps over 1.2 eV, it missed the refractive index measured below the gap by 3% on average."}, "notes": ["HSE06 can hold up moments and open a false gap in a compound that is really a metal, as many with one d electron or a mixed valence are.", "The onsets share the error of HSE06's gap. In our tests on 44 magnetic insulators of 3d metals, HSE06 missed the measured gap, mostly an edge of absorption, by 0.7 eV on average, and was usually too wide.", "Coordinates of k are in the reciprocal axes of the conventional cell.", "The remaining notes are on the crystal's structure and ground state.", "In our tests on oxides, the gap in r²SCAN with a U missed measured ones by 0.5 eV on average, and was about as often too wide as too narrow.", "r²SCAN+U can choose the wrong magnetic order, or give one to a crystal that really has none."], "caution": "Some of these results are doubtful; see the notes after them.", "values": {"refractive_index_at_long_wavelengths": 1.73, "electronic_permittivity": 2.99, "refractive_index_at_589_nm": 2.09, "refractive_index_at_589_nm_by_polarisation": {"at 42° from b": 1.68, "at 34° from a": 1.8, "at 49° from b": 2.66}, "birefringence_at_long_wavelengths": 0.187, "birefringence_at_589_nm": 0.982, "abbe_number": null, "onset_of_direct_absorption_at_1_per_μm_eV": 2.18, "onset_above_band_gap_eV": 0.07, "onset_of_direct_absorption_at_10_per_μm_eV": 2.19, "direct_absorption_at_589_nm_per_μm": 0, "efficiency_of_an_ideal_solar_cell_0.5_μm_thick_by_direct_absorption_percent": 9.3}, "structure": {"cell": {"a": 4.776, "b": 7.018, "c": 8.176, "alpha": 88.24, "beta": 89.44, "gamma": 70.86}, "sites": [["Li", "1a", 0, 0, 0], ["Li", "1a", 0.3483, 0.6537, 0.5042], ["Mn", "1a", 0.9612, 0.0571, 0.6407], ["V", "1a", 0.3888, 0.602, 0.1414], ["P", "1a", 0.385, 0.2375, 0.4277], ["P", "1a", 0.5794, 0.8072, 0.8176], ["P", "1a", 0.7728, 0.8446, 0.323], ["P", "1a", 0.9665, 0.4156, 0.93], ["O", "1a", 0.0464, 0.2145, 0.8498], ["O", "1a", 0.105, 0.187, 0.4679], ["O", "1a", 0.2282, 0.4841, 0.9654], ["O", "1a", 0.3107, 0.4402, 0.3404], ["O", "1a", 0.3647, 0.855, 0.6734], ["O", "1a", 0.4244, 0.8237, 0.9816], ["O", "1a", 0.5604, 0.7235, 0.3187], ["O", "1a", 0.574, 0.0781, 0.2988], ["O", "1a", 0.5694, 0.2284, 0.5809], ["O", "1a", 0.7689, 0.5756, 0.7939], ["O", "1a", 0.7784, 0.42, 0.0829], ["O", "1a", 0.7918, 0.9296, 0.8151], ["O", "1a", 0.9315, 0.819, 0.4846], ["O", "1a", 0.9824, 0.8104, 0.1768]], "relaxed_in": "r²SCAN+U (U = 1.7 eV on Mn and 1 eV on V)", "starting_structure": "a calculated one from the Materials Project"}, "ground_state": {"method": "r²SCAN+U", "program": "dft", "energy_above_hull_meV_per_atom": 2, "magnetic_order": "ferromagnetic", "kind_of_order_is_decided_in_this_method": false}, "notes_on_the_results": {"notes": ["Every transition is moved up by 1.51 eV, which makes the least direct gap 2.18 eV, as in HSE06. The band gap in HSE06 is 2.11 eV, and without phonons nothing is absorbed between the two.", "The transition across r²SCAN+U's least direct gap, at the zone-boundary point k = (0.5, 0.5, 0.5), is weak: its Kane energy 2|p|²/m is 0.05 eV, as a mean over polarisations. No transition at that point up to 3.0 eV higher has a mean Kane energy of 1 eV. But absorption is strong just above that gap, so the transition across the least direct gap doesn't describe the edge.", "Some polarisation reaches 1 per μm at 2.18 eV, but from 2.56 to 3.30 eV none does, and only at 4.40 eV do they all. The first polarisation lies at 48° from b and the last at 37° from b, 84° apart. In between, the strongest absorption falls back to 0.00 per μm, at 2.68 eV.", "Up to 9 eV, the mean ε₂, smoothed by 0.1 eV, has 6 peaks, of which the lowest in energy and the most prominent are 2.2 at 2.3 eV, 0.96 at 6.4 eV, 1.2 at 6.9 eV and 1.5 at 8.1 eV.", "The mean index doesn't rise from 656 nm to 486, where it is 1.87 and 1.39, so it has no Abbe number.", "Sunlight (AM1.5G) offers 12.2 mA/cm² above the band gap of 2.11 eV, of which a film 500 nm thick on a mirror, with no reflection at its front, absorbs 5.7 by direct transitions. With only the radiative loss of a perfect absorber with that gap, a film's efficiency would be 9.3%. That is as uncertain as the absorption near the edge.", "The shift exceeds the gap that it corrects, so the strength of the absorption near the edge is uncertain. Where that absorption is strong, the index is uncertain too, even at long wavelengths. In a magnet one shift for all transitions is crude, and those within an ion's own shell, which colour many such crystals, are missing.", "A weaker band lies below the main absorption, and the onset at 1 per μm may be either's.", "The remaining notes are on the crystal's structure and ground state.", "The magnetic order is undecided, since the lowest states are too close to rank with confidence."]}, "run_times": {"this_property": ["HSE06 single point with band energies (22 atoms, 30 k-points, bands at 8 k-points, spin-polarised): 2.2 min on 16 vCPUs (Intel Xeon).", "r²SCAN+U single point with independent-particle optics (22 atoms, 192 k-points, 142 bands, k·p interpolation between the k-points, spin-polarised): 4.1 min on 16 vCPUs (Intel Xeon).", "r²SCAN+U single point with independent-particle optics (22 atoms, 192 k-points, 1 k-point for the optics, 38 empty bands, spin-polarised): 2.7 min on 16 vCPUs (Intel Xeon).", "Together these used 2.4 vCPU-hours."]}}